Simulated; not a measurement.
{"series": "Ions by the loss of I from CI3X, in the gas", "what_changes": "the ligand X", "about": "These values are gathered from the members' own records, and the series may have further members that aren't given here. A pair of members is compared in the methods that have both. The methods disagree on it if two put it in opposite orders, each by more than any stated margin, and it's otherwise too close to tell if one is within that margin. Signs are counted likewise. A percentage is null where the mean size is within the margin. Agreement between methods doesn't show that they're right.", "quantities": [{"quantity": "the threshold at 0 K of dissociative attachment, with the electron on what is lost, in eV", "methods_and_checks": ["A threshold is the least energy that an electron has to bring for the parts at rest, with no barrier or resonance calculated, and a negative one means that the step gives out energy. Single points in PySCF, in a triple-zeta basis with diffuse functions (quadruple zeta for CCSD(T)), on ωB97X-D3(BJ) structures, with a shared spin–orbit shift and, unless the value is vertical, zero-point energy. A member may never have been made. Each ion has the lowest form that any start reached. Other isomers weren't searched for, and may lie lower. Thresholds of attachment aren't checked against measurements."], "members": [{"member": "e⁻ + CHI3 → CHI2 + I⁻ (X = H)", "ωB97M-V": -1.08, "PBE0-D3(BJ)": -1.12, "r²SCAN-D4": -1.31, "B2GP-PLYP-D3(BJ)": -0.98, "CCSD(T)": -1.08}, {"member": "e⁻ + CFI3 → CFI2 + I⁻ (X = F)", "ωB97M-V": -1.15, "PBE0-D3(BJ)": -1.23, "r²SCAN-D4": -1.39, "B2GP-PLYP-D3(BJ)": -1.08, "CCSD(T)": -1.15}, {"member": "e⁻ + CClI3 → CClI2 + I⁻ (X = Cl)", "ωB97M-V": -1.38, "PBE0-D3(BJ)": -1.46, "r²SCAN-D4": -1.65, "B2GP-PLYP-D3(BJ)": -1.27, "CCSD(T)": -1.36}, {"member": "e⁻ + CBrI3 → CBrI2 + I⁻ (X = Br)", "ωB97M-V": -1.36, "PBE0-D3(BJ)": -1.45, "r²SCAN-D4": -1.64, "B2GP-PLYP-D3(BJ)": -1.24, "CCSD(T)": -1.35}, {"member": "e⁻ + CI4 → CI3 + I⁻ (X = I)", "ωB97M-V": -1.38, "PBE0-D3(BJ)": -1.47, "r²SCAN-D4": -1.68, "B2GP-PLYP-D3(BJ)": -1.25, "CCSD(T)": -1.39}], "agreement": {"margin": 0.05, "all methods": {"on_each_member's_sign": {"agree": 5, "disagree": 0}, "on_each_pair's_order": {"agree": 7, "disagree": 0, "too_close_to_tell": 3}}, "PBE0-D3(BJ) against ωB97M-V": {"on_each_member's_sign": {"agree": 5, "disagree": 0}, "on_each_pair's_order": {"agree": 7, "disagree": 0, "too_close_to_tell": 3}, "mean_difference": -0.076, "mean_absolute_difference_as_percent_of_the_mean_size": 6.0, "mean_absolute_difference_in_changes_between_members_as_percent_of_their_mean_size": 13.3}, "r²SCAN-D4 against ωB97M-V": {"on_each_member's_sign": {"agree": 5, "disagree": 0}, "on_each_pair's_order": {"agree": 7, "disagree": 0, "too_close_to_tell": 3}, "mean_difference": -0.264, "mean_absolute_difference_as_percent_of_the_mean_size": 20.8, "mean_absolute_difference_in_changes_between_members_as_percent_of_their_mean_size": 21.7}, "B2GP-PLYP-D3(BJ) against ωB97M-V": {"on_each_member's_sign": {"agree": 5, "disagree": 0}, "on_each_pair's_order": {"agree": 7, "disagree": 0, "too_close_to_tell": 3}, "mean_difference": 0.106, "mean_absolute_difference_as_percent_of_the_mean_size": 8.3, "mean_absolute_difference_in_changes_between_members_as_percent_of_their_mean_size": 16.9}, "CCSD(T) against ωB97M-V": {"on_each_member's_sign": {"agree": 5, "disagree": 0}, "on_each_pair's_order": {"agree": 7, "disagree": 0, "too_close_to_tell": 3}, "mean_difference": 0.004, "mean_absolute_difference_as_percent_of_the_mean_size": 0.6, "mean_absolute_difference_in_changes_between_members_as_percent_of_their_mean_size": 8.4}}}, {"quantity": "the threshold at 0 K of dissociative ionisation, in eV", "methods_and_checks": ["A threshold is the least energy that an electron has to bring for the parts at rest, with no barrier or resonance calculated, and a negative one means that the step gives out energy. Single points in PySCF, in a triple-zeta basis with diffuse functions (quadruple zeta for CCSD(T)), on ωB97X-D3(BJ) structures, with a shared spin–orbit shift and, unless the value is vertical, zero-point energy. A member may never have been made. Each ion has the lowest form that any start reached. Other isomers weren't searched for, and may lie lower. The check that follows covers only the members that are marked as within it. On 16 measured thresholds of dissociative ionisation (of halomethanes, three hydrides and three carbonyls), ωB97M-V is off by a mean of 0.25 eV (2.1%), which passes the limit of 3% that was set beforehand, as do its trends."], "members": [{"member": "e⁻ + CHI3 → CHI2⁺ + I + 2 e⁻ (X = H)", "note": "It's within the check.", "ωB97M-V": 9.66, "PBE0-D3(BJ)": 9.66, "r²SCAN-D4": 9.49, "B2GP-PLYP-D3(BJ)": 9.61, "CCSD(T)": 9.6}, {"member": "e⁻ + CFI3 → CFI2⁺ + I + 2 e⁻ (X = F)", "note": "It's within the check.", "ωB97M-V": 9.43, "PBE0-D3(BJ)": 9.44, "r²SCAN-D4": 9.31, "B2GP-PLYP-D3(BJ)": 9.43, "CCSD(T)": 9.43}, {"member": "e⁻ + CClI3 → CClI2⁺ + I + 2 e⁻ (X = Cl)", "note": "It's within the check.", "ωB97M-V": 9.19, "PBE0-D3(BJ)": 9.15, "r²SCAN-D4": 8.96, "B2GP-PLYP-D3(BJ)": 9.18, "CCSD(T)": 9.19}, {"member": "e⁻ + CBrI3 → CBrI2⁺ + I + 2 e⁻ (X = Br)", "note": "It's within the check.", "ωB97M-V": 9.17, "PBE0-D3(BJ)": 9.11, "r²SCAN-D4": 8.9, "B2GP-PLYP-D3(BJ)": 9.14, "CCSD(T)": 9.15}, {"member": "e⁻ + CI4 → CI3⁺ + I + 2 e⁻ (X = I)", "note": "It's within the check.", "ωB97M-V": 9.07, "PBE0-D3(BJ)": 8.99, "r²SCAN-D4": 8.76, "B2GP-PLYP-D3(BJ)": 9.01, "CCSD(T)": 9.01}], "agreement": {"margin": 0.05, "all methods": {"on_each_member's_sign": {"agree": 5, "disagree": 0}, "on_each_pair's_order": {"agree": 9, "disagree": 0, "too_close_to_tell": 1}}, "PBE0-D3(BJ) against ωB97M-V": {"on_each_member's_sign": {"agree": 5, "disagree": 0}, "on_each_pair's_order": {"agree": 9, "disagree": 0, "too_close_to_tell": 1}, "mean_difference": -0.034, "mean_absolute_difference_as_percent_of_the_mean_size": 0.4, "mean_absolute_difference_in_changes_between_members_as_percent_of_their_mean_size": 16.7}, "r²SCAN-D4 against ωB97M-V": {"on_each_member's_sign": {"agree": 5, "disagree": 0}, "on_each_pair's_order": {"agree": 9, "disagree": 0, "too_close_to_tell": 1}, "mean_difference": -0.22, "mean_absolute_difference_as_percent_of_the_mean_size": 2.4, "mean_absolute_difference_in_changes_between_members_as_percent_of_their_mean_size": 33.3}, "B2GP-PLYP-D3(BJ) against ωB97M-V": {"on_each_member's_sign": {"agree": 5, "disagree": 0}, "on_each_pair's_order": {"agree": 9, "disagree": 0, "too_close_to_tell": 1}, "mean_difference": -0.03, "mean_absolute_difference_as_percent_of_the_mean_size": 0.3, "mean_absolute_difference_in_changes_between_members_as_percent_of_their_mean_size": 11.1}, "CCSD(T) against ωB97M-V": {"on_each_member's_sign": {"agree": 5, "disagree": 0}, "on_each_pair's_order": {"agree": 9, "disagree": 0, "too_close_to_tell": 1}, "mean_difference": -0.028, "mean_absolute_difference_as_percent_of_the_mean_size": 0.3, "mean_absolute_difference_in_changes_between_members_as_percent_of_their_mean_size": 12.5}}}, {"quantity": "the threshold at 0 K of dissociative attachment, with the electron on what remains, in eV", "methods_and_checks": ["A threshold is the least energy that an electron has to bring for the parts at rest, with no barrier or resonance calculated, and a negative one means that the step gives out energy. Single points in PySCF, in a triple-zeta basis with diffuse functions (quadruple zeta for CCSD(T)), on ωB97X-D3(BJ) structures, with a shared spin–orbit shift and, unless the value is vertical, zero-point energy. A member may never have been made. Each ion has the lowest form that any start reached. Other isomers weren't searched for, and may lie lower. Thresholds of attachment aren't checked against measurements."], "members": [{"member": "e⁻ + CHI3 → CHI2⁻ + I (X = H)", "ωB97M-V": -0.05, "PBE0-D3(BJ)": 0.07, "r²SCAN-D4": -0.1, "B2GP-PLYP-D3(BJ)": 0.1, "CCSD(T)": -0.07}, {"member": "e⁻ + CFI3 → CFI2⁻ + I (X = F)", "ωB97M-V": -0.7, "PBE0-D3(BJ)": -0.62, "r²SCAN-D4": -0.85, "B2GP-PLYP-D3(BJ)": -0.58, "CCSD(T)": -0.72}, {"member": "e⁻ + CClI3 → CClI2⁻ + I (X = Cl)", "ωB97M-V": -0.73, "PBE0-D3(BJ)": -0.68, "r²SCAN-D4": -0.92, "B2GP-PLYP-D3(BJ)": -0.6, "CCSD(T)": -0.79}, {"member": "e⁻ + CBrI3 → CBrI2⁻ + I (X = Br)", "ωB97M-V": -0.78, "PBE0-D3(BJ)": -0.75, "r²SCAN-D4": -1.0, "B2GP-PLYP-D3(BJ)": -0.66, "CCSD(T)": -0.86}, {"member": "e⁻ + CI4 → CI3⁻ + I (X = I)", "ωB97M-V": -0.83, "PBE0-D3(BJ)": -0.82, "r²SCAN-D4": -1.08, "B2GP-PLYP-D3(BJ)": -0.71, "CCSD(T)": -0.92}], "agreement": {"margin": 0.05, "all methods": {"on_each_member's_sign": {"agree": 4, "disagree": 1}, "on_each_pair's_order": {"agree": 7, "disagree": 0, "too_close_to_tell": 3}}, "PBE0-D3(BJ) against ωB97M-V": {"on_each_member's_sign": {"agree": 4, "disagree": 0, "too_close_to_tell": 1}, "on_each_pair's_order": {"agree": 7, "disagree": 0, "too_close_to_tell": 3}, "mean_difference": 0.058, "mean_absolute_difference_as_percent_of_the_mean_size": 9.4, "mean_absolute_difference_in_changes_between_members_as_percent_of_their_mean_size": 16.5}, "r²SCAN-D4 against ωB97M-V": {"on_each_member's_sign": {"agree": 4, "disagree": 0, "too_close_to_tell": 1}, "on_each_pair's_order": {"agree": 7, "disagree": 0, "too_close_to_tell": 3}, "mean_difference": -0.172, "mean_absolute_difference_as_percent_of_the_mean_size": 27.8, "mean_absolute_difference_in_changes_between_members_as_percent_of_their_mean_size": 28.7}, "B2GP-PLYP-D3(BJ) against ωB97M-V": {"on_each_member's_sign": {"agree": 4, "disagree": 0, "too_close_to_tell": 1}, "on_each_pair's_order": {"agree": 7, "disagree": 0, "too_close_to_tell": 3}, "mean_difference": 0.128, "mean_absolute_difference_as_percent_of_the_mean_size": 20.7, "mean_absolute_difference_in_changes_between_members_as_percent_of_their_mean_size": 4.3}, "CCSD(T) against ωB97M-V": {"on_each_member's_sign": {"agree": 4, "disagree": 0, "too_close_to_tell": 1}, "on_each_pair's_order": {"agree": 7, "disagree": 0, "too_close_to_tell": 3}, "mean_difference": -0.054, "mean_absolute_difference_as_percent_of_the_mean_size": 8.7, "mean_absolute_difference_in_changes_between_members_as_percent_of_their_mean_size": 12.2}}}]}